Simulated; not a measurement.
{"material": "Fm-3m HoAs(100) on Cmmm Ta₅B₆(111)", "family": "joints between two conductors", "design": {"substrate": "Ta5B6", "film": "HoAs", "fit": 1}, "method": "One abrupt interface between two stoichiometric slabs in vacuum, at 0 K, with the film strained to the substrate. Indices are on the axes of each space group's standard setting. Each crystal was relaxed beforehand in r²SCAN+rVV10 in VASP. The learned potential PET-MAD ranked its faces and endings, and with D3 chose the arrangement, and but for magnetic metals and some other magnets set the film's thinning and inner displacements and each slab's far face, which DFT holds as they are. r²SCAN+rVV10 in our DFT code (PAW, 480 eV, dipole correction) relaxed up to 6 Å on each side of the interface, and the same atoms of each slab alone, for up to three pairs of endings. The values are those of the pair with the highest work of separation less the cost of its two cuts, which is the potential's less what the bare slabs gain in DFT.", "check_against_measurements": {"summary": "The works were compared with published values for 30 pairs. The 6 pairs of solid elements, whose values rest on estimated surface energies, were 0.27 J/m² off (root mean square), but the 24 of a metal on a carbide, nitride or boride, mostly measured as liquid drops and then raised by 28% (the median by which the solid metals' calculated surface energies exceed their liquids' measured surface tensions), were 1.3 J/m² too high on average, and their differences hardly beat predicting none (1.15 against 1.26 J/m²). The work functions of 41 faces, nearly all of elements, were 0.31 eV off, and 0.11 eV too low on average. Works between other compounds, and the distance, are unchecked. About a fifth of the library was added after this comparison: most of its magnets, ordered alloys and semimetals, every crystal of over 24 atoms, and those with Pr, Nd or a noble gas.", "properties": {"work of separation": {"bar": "missed, with an error in a change of 1.18 J/m², against a bar of 0.45 and 1.44 for predicting no change", "least_change_taken_as_resolved": "1.45 J/m²"}, "contact potential": {"bar": "missed, with an error in a change of 0.41 eV, against a bar of 0.30 and 0.82 for predicting no change", "least_change_taken_as_resolved": "0.45 eV"}}}, "known_limit": "Where our DFT code holds a lanthanide's 4f shell in the core, it uses pslibrary's PAW files with an added f projector. That projector was set by agreement with VASP, so a repeat in VASP isn't wholly independent.", "warnings": ["The 4f electrons of Ho are held in the core, as for a trivalent atom, by pslibrary's PAW files with an added f projector that was set by agreement with VASP.", "Nothing tests how far the two crystals would react in time, or whether this interface could be grown. Other faces, endings or oxygen contents can give very different values."], "caution": "Some of these results are doubtful; see the notes after them.", "substrate": {"formula": "Ta5B6", "space_group": "Cmmm", "lattice_lengths_A": [3.14, 22.601, 3.281], "face": "(111)", "cells_in_the_ending": 1, "outer_planes_before_relaxing": "Ta₂B, B at 0.3 Å, Ta₂B at 0.8 Å, B at 1.0 Å", "on_the_relaxed_bare_face": "each element's outermost atom lies at a depth of 0.0 Å for B and 0.1 Å for Ta", "bare_work_function_eV": 4.42}, "film": {"formula": "HoAs", "space_group": "Fm-3m", "lattice_lengths_A": [5.763, 5.763, 5.763], "face": "(100)", "cells_in_the_ending": 1, "outer_planes_before_relaxing": "HoAs, HoAs at 2.9 Å", "on_the_relaxed_bare_face": "each element's outermost atom lies at a depth of 0.0 Å for As and 0.2 Å for Ho", "note": "The lattice lengths are the unstrained crystal's, and the bare levels the strained film's.", "bare_work_function_eV": 4.03}, "fit": "6 cells of HoAs(100) on 2 of Ta₅B₆(111), with [03-1] along [10-1], in 103.2 Å² and 180 atoms; the film is strained by +4.0% and −0.5% in the plane and −0.3% along its normal", "values": {"work_of_separation_J_per_m2": 2.21, "shortest_distance_across_A": 2.46, "contact_potential_eV": -0.4}, "standard_errors": {}, "definitions": {"work_of_separation_J_per_m2": "The energy to part the interface into two relaxed slabs, with the film still strained.", "shortest_distance_across_A": "The shortest distance between an atom of the substrate and one of the film.", "contact_potential_eV": "The film's work function less the substrate's, on the bare faces that join."}, "search": ["the learned potential PET-MAD, with D3's dispersion, relaxed 30 placings of 3 pairs of endings, and has a work of separation of 2.35 J/m² for this one", "Ta₅B₆ ends, before relaxing and in one cell of its face, in Ta₂B, B at 0.3 Å, Ta₂B at 0.8 Å, B at 1.0 Å", "HoAs ends, before relaxing and in one cell of its face, in HoAs, HoAs at 2.9 Å", "the potential has no spin, and was given Y in place of Ho"], "other_endings": ["in the same DFT with Ta₅B₆ ending in TaB₂, Ta₂B at 0.8 Å, B at 1.0 Å, Ta₂B at 1.5 Å, which ranks 0.20 J/m² behind: contact potential −0.31 eV and work of separation 1.99 J/m², with a bare work function of 4.34 eV for Ta₅B₆ and As–B nearest across (its joined cell's furthest atom, of As, moved 0.44 Å)", "in the same DFT with Ta₅B₆ ending in Ta₂B, B at 0.3 Å, TaB₂ at 0.9 Å, Ta₂B at 1.7 Å, which ranks 0.25 J/m² behind: contact potential −0.40 eV and work of separation 1.96 J/m², with a bare work function of 4.43 eV for Ta₅B₆ and Ho–B nearest across (its joined cell's furthest atom, of Ho, moved 0.62 Å)"], "bonding": "shortest distance across 2.46 Å (Ho–B, the film's atom first); contacts within 1.17 times their covalent radii and 0.7 Å of both atoms' shortest: Ho–B 7.8 per nm² at 2.46–3.16 Å, As–Ta 8.7 per nm² at 2.52–2.91 Å, Ho–Ta 6.8 per nm² at 2.96–3.41 Å", "structure": {"cell_A": [[-9.083, 0.0, 0.0], [-3.456, -11.357, 0.0], [0.0, 0.0, 38.4]], "symbols": "B Ta B B Ta Ta B B Ta Ta B B Ta B B Ta Ta B B Ta Ta B B Ta B B Ta Ta B B Ta Ta B B Ta B B Ta Ta B B Ta Ta B B Ta B B Ta Ta B B Ta Ta B B Ta B B Ta Ta B B Ta Ta B B Ta B B Ta Ta B B Ta Ta B B Ta B B Ta Ta B B Ta Ta B B Ta B B Ta Ta B B Ta Ta B B Ta B B Ta Ta B B Ta Ta B B Ta B B Ta Ta B B Ta Ta B B Ta B B Ta Ta B B Ta Ta B Ho As Ho As Ho As Ho As Ho As Ho As Ho As Ho As Ho As Ho As Ho As Ho As Ho As Ho As Ho As Ho As Ho As Ho As Ho As Ho As Ho As Ho As Ho As Ho As", "substrate_atoms": 132, "positions_from_the_learned_potential_A": [[-7.38, -0.5, 7.36], [-5.14, -1.33, 7.52], [-7.38, -2.18, 7.53], [-5.11, -7.58, 8.03], [-7.39, -8.21, 8.08], [-5.12, -10.02, 8.26], [-7.4, -10.69, 8.11], [-8.48, -3.19, 8.47], [-6.21, -3.8, 8.75], [-8.47, -5.65, 8.93], [-6.2, -6.33, 8.8], [-5.02, -0.24, 9.54], [-7.32, -1.13, 9.66], [-5.02, -2.02, 9.71], [-7.3, -7.28, 10.21], [-5.03, -8.01, 10.32], [-7.3, -9.8, 10.45], [-5.04, -10.52, 10.54], [-6.12, -2.88, 10.9], [-8.39, -3.6, 10.97], [-6.12, -5.4, 11.14], [-8.39, -6.13, 11.22], [-7.22, -0.02, 11.78], [-4.95, -0.91, 11.86], [-7.22, -1.8, 11.95], [-4.94, -7.04, 12.47], [-7.21, -7.78, 12.54], [-4.94, -9.58, 12.72], [-7.21, -10.29, 12.79], [-8.3, -2.65, 13.16], [-6.03, -3.37, 13.23], [-8.3, -5.16, 13.41], [-6.03, -5.89, 13.49], [-3.76, -11.15, 14.01], [-7.11, -0.68, 14.1], [-4.84, -1.57, 14.19], [-7.11, -6.83, 14.72], [-4.84, -7.55, 14.79], [-7.12, -9.35, 14.97], [-4.85, -10.07, 15.04], [-5.92, -2.41, 15.39], [-8.2, -3.14, 15.46], [-5.92, -4.95, 15.66], [-8.2, -5.69, 15.73], [-5.93, -10.92, 16.27], [-4.74, -0.45, 16.35], [-7.01, -1.34, 16.42], [-4.75, -6.6, 17.01], [-7.03, -7.33, 17.07], [-4.77, -9.11, 17.22], [-7.05, -9.84, 17.28], [-8.1, -2.19, 17.62], [-5.82, -2.92, 17.69], [-8.11, -4.7, 17.86], [-5.82, -5.45, 17.99], [-3.59, -10.69, 18.6], [-6.93, -0.25, 18.52], [-4.65, -1.07, 18.73], [-6.93, -6.32, 19.25], [-4.68, -7.11, 19.38], [-6.99, -8.88, 19.43], [-4.75, -9.58, 19.49], [-5.72, -1.97, 19.76], [-7.96, -2.71, 19.9], [-5.74, -4.44, 20.14], [-7.99, -5.13, 20.04], [-2.84, -0.5, 7.36], [-0.6, -1.33, 7.52], [-2.84, -2.18, 7.53], [-9.66, -7.58, 8.03], [-2.85, -8.21, 8.08], [-9.66, -10.02, 8.26], [-11.94, -10.69, 8.11], [-3.94, -3.19, 8.47], [-1.67, -3.8, 8.75], [-3.93, -5.65, 8.93], [-10.74, -6.33, 8.8], [-0.48, -0.24, 9.54], [-2.77, -1.13, 9.66], [-9.57, -2.02, 9.71], [-2.76, -7.28, 10.21], [-9.57, -8.01, 10.32], [-11.84, -9.8, 10.45], [-9.58, -10.52, 10.54], [-1.58, -2.88, 10.9], [-3.85, -3.6, 10.97], [-10.66, -5.4, 11.14], [-3.85, -6.13, 11.22], [-2.67, -0.02, 11.78], [-0.4, -0.91, 11.86], [-2.67, -1.8, 11.95], [-9.48, -7.04, 12.47], [-2.67, -7.78, 12.54], [-9.48, -9.58, 12.72], [-11.75, -10.29, 12.79], [-3.76, -2.65, 13.16], [-1.49, -3.37, 13.23], [-3.76, -5.16, 13.41], [-10.57, -5.89, 13.49], [-8.3, -11.15, 14.01], [-2.57, -0.68, 14.1], [-9.38, -1.57, 14.19], [-2.57, -6.83, 14.72], [-9.38, -7.55, 14.79], [-11.66, -9.35, 14.98], [-9.39, -10.07, 15.04], [-1.38, -2.41, 15.4], [-3.65, -3.14, 15.48], [-10.47, -4.95, 15.67], [-3.66, -5.69, 15.75], [-10.48, -10.92, 16.26], [-0.2, -0.45, 16.36], [-2.47, -1.33, 16.44], [-9.3, -6.61, 17.02], [-2.48, -7.33, 17.11], [-9.32, -9.11, 17.21], [-11.6, -9.84, 17.32], [-3.55, -2.19, 17.64], [-1.28, -2.92, 17.7], [-3.55, -4.72, 17.93], [-10.38, -5.46, 18.02], [-8.11, -10.68, 18.6], [-2.38, -0.2, 18.56], [-9.18, -1.09, 18.79], [-2.4, -6.39, 19.43], [-9.22, -7.12, 19.39], [-11.51, -8.98, 19.54], [-9.27, -9.66, 19.43], [-1.11, -2.06, 19.82], [-3.42, -2.57, 19.92], [-10.28, -4.44, 20.18], [-3.45, -5.05, 20.22], [-6.68, -2.68, 30.9], [-9.27, -11.2, 31.04], [-9.27, -11.2, 28.11], [-6.68, -2.68, 28.08], [-6.71, -2.64, 25.22], [-9.27, -11.19, 25.09], [-9.25, -11.28, 21.64], [-6.78, -2.77, 22.34], [-10.28, -4.57, 30.9], [-9.42, -1.73, 31.04], [-9.42, -1.73, 28.11], [-10.28, -4.57, 28.08], [-10.28, -4.59, 25.34], [-9.43, -1.68, 25.24], [-9.58, -1.7, 22.39], [-10.3, -4.5, 22.7], [-4.8, -6.46, 30.9], [-3.94, -3.62, 31.04], [-3.94, -3.62, 28.11], [-4.8, -6.46, 28.08], [-4.81, -6.51, 25.18], [-3.98, -3.64, 25.37], [-3.91, -3.66, 22.67], [-4.89, -6.36, 22.08], [-8.41, -8.36, 30.9], [-7.54, -5.52, 31.04], [-7.54, -5.52, 28.11], [-8.41, -8.36, 28.08], [-8.4, -8.39, 25.12], [-7.53, -5.55, 25.28], [-7.69, -5.55, 22.45], [-8.29, -8.36, 21.89], [-12.01, -10.25, 30.9], [-11.15, -7.41, 31.04], [-11.15, -7.41, 28.11], [-12.01, -10.25, 28.08], [-11.96, -10.21, 25.11], [-11.14, -7.41, 25.16], [-11.18, -7.18, 22.18], [-11.85, -10.11, 22.14], [-3.08, -0.78, 30.9], [-5.67, -9.3, 31.04], [-5.67, -9.3, 28.11], [-3.08, -0.79, 28.08], [-3.11, -0.75, 25.17], [-5.66, -9.31, 25.1], [-5.46, -9.35, 22.13], [-3.17, -0.89, 22.22]], "relaxed_positions_A": [[-7.38, -0.5, 7.36], [-5.14, -1.33, 7.52], [-7.38, -2.18, 7.53], [-5.11, -7.58, 8.03], [-7.39, -8.21, 8.08], [-5.12, -10.02, 8.26], [-7.4, -10.69, 8.11], [-8.48, -3.19, 8.47], [-6.21, -3.8, 8.75], [-8.47, -5.65, 8.93], [-6.2, -6.33, 8.8], [-5.02, -0.24, 9.54], [-7.32, -1.13, 9.66], [-5.02, -2.02, 9.71], [-7.3, -7.28, 10.21], [-5.03, -8.01, 10.32], [-7.3, -9.8, 10.45], [-5.04, -10.52, 10.54], [-6.12, -2.88, 10.9], [-8.39, -3.6, 10.97], [-6.12, -5.4, 11.14], [-8.39, -6.13, 11.22], [-7.22, -0.02, 11.78], [-4.95, -0.91, 11.86], [-7.22, -1.8, 11.95], [-4.94, -7.04, 12.47], [-7.21, -7.78, 12.54], [-4.94, -9.58, 12.72], [-7.21, -10.29, 12.79], [-8.3, -2.65, 13.16], [-6.03, -3.37, 13.23], [-8.3, -5.16, 13.41], [-6.03, -5.89, 13.49], [-3.76, -11.15, 14.01], [-7.11, -0.68, 14.1], [-4.84, -1.57, 14.19], [-7.11, -6.83, 14.72], [-4.84, -7.55, 14.79], [-7.11, -9.35, 14.96], [-4.84, -10.07, 15.05], [-5.92, -2.42, 15.4], [-8.19, -3.14, 15.46], [-5.91, -4.94, 15.67], [-8.19, -5.68, 15.73], [-5.93, -10.91, 16.28], [-4.73, -0.44, 16.36], [-7.01, -1.35, 16.44], [-4.74, -6.61, 17.03], [-7.02, -7.33, 17.07], [-4.75, -9.12, 17.22], [-7.03, -9.83, 17.29], [-8.09, -2.2, 17.63], [-5.8, -2.92, 17.71], [-8.1, -4.7, 17.88], [-5.81, -5.46, 18.01], [-3.57, -10.71, 18.64], [-6.91, -0.25, 18.56], [-4.62, -1.07, 18.77], [-6.93, -6.33, 19.29], [-4.67, -7.12, 19.4], [-6.96, -8.87, 19.46], [-4.73, -9.58, 19.51], [-5.71, -1.96, 19.8], [-7.95, -2.72, 19.92], [-5.74, -4.43, 20.17], [-7.99, -5.11, 20.06], [-2.84, -0.5, 7.36], [-0.6, -1.33, 7.52], [-2.84, -2.18, 7.53], [-9.66, -7.58, 8.03], [-2.85, -8.21, 8.08], [-9.66, -10.02, 8.26], [-11.94, -10.69, 8.11], [-3.94, -3.19, 8.47], [-1.67, -3.8, 8.75], [-3.93, -5.65, 8.93], [-10.74, -6.33, 8.8], [-0.48, -0.24, 9.54], [-2.77, -1.13, 9.66], [-9.57, -2.02, 9.71], [-2.76, -7.28, 10.21], [-9.57, -8.01, 10.32], [-11.84, -9.8, 10.45], [-9.58, -10.52, 10.54], [-1.58, -2.88, 10.9], [-3.85, -3.6, 10.97], [-10.66, -5.4, 11.14], [-3.85, -6.13, 11.22], [-2.67, -0.02, 11.78], [-0.4, -0.91, 11.86], [-2.67, -1.8, 11.95], [-9.48, -7.04, 12.47], [-2.67, -7.78, 12.54], [-9.48, -9.58, 12.72], [-11.75, -10.29, 12.79], [-3.76, -2.65, 13.16], [-1.49, -3.37, 13.23], [-3.76, -5.16, 13.41], [-10.57, -5.89, 13.49], [-8.3, -11.15, 14.01], [-2.57, -0.68, 14.1], [-9.38, -1.57, 14.19], [-2.57, -6.83, 14.72], [-9.38, -7.55, 14.79], [-11.65, -9.35, 14.97], [-9.39, -10.07, 15.04], [-1.38, -2.41, 15.4], [-3.64, -3.14, 15.47], [-10.46, -4.95, 15.67], [-3.64, -5.68, 15.75], [-10.47, -10.91, 16.28], [-0.19, -0.45, 16.37], [-2.46, -1.34, 16.46], [-9.3, -6.61, 17.03], [-2.48, -7.33, 17.11], [-9.3, -9.12, 17.22], [-11.58, -9.84, 17.33], [-3.55, -2.19, 17.65], [-1.27, -2.92, 17.7], [-3.54, -4.72, 17.94], [-10.36, -5.45, 18.01], [-8.09, -10.68, 18.62], [-2.37, -0.2, 18.6], [-9.16, -1.1, 18.81], [-2.38, -6.43, 19.52], [-9.2, -7.11, 19.41], [-11.5, -8.98, 19.54], [-9.25, -9.65, 19.44], [-1.11, -2.07, 19.84], [-3.41, -2.6, 19.92], [-10.27, -4.44, 20.18], [-3.43, -5.06, 20.25], [-6.68, -2.68, 30.85], [-9.27, -11.2, 30.99], [-9.27, -11.2, 28.07], [-6.68, -2.68, 28.04], [-6.7, -2.64, 25.19], [-9.26, -11.18, 25.08], [-9.24, -11.27, 21.75], [-6.76, -2.78, 22.32], [-10.28, -4.57, 30.85], [-9.41, -1.73, 30.99], [-9.42, -1.74, 28.07], [-10.28, -4.58, 28.04], [-10.28, -4.6, 25.33], [-9.42, -1.68, 25.23], [-9.56, -1.69, 22.43], [-10.27, -4.52, 22.69], [-4.8, -6.47, 30.85], [-3.94, -3.63, 30.99], [-3.94, -3.63, 28.07], [-4.8, -6.47, 28.04], [-4.8, -6.5, 25.19], [-3.98, -3.64, 25.34], [-3.85, -3.63, 22.67], [-4.86, -6.33, 22.08], [-8.41, -8.36, 30.85], [-7.54, -5.52, 30.99], [-7.54, -5.52, 28.07], [-8.41, -8.36, 28.04], [-8.4, -8.41, 25.13], [-7.52, -5.56, 25.25], [-7.69, -5.58, 22.46], [-8.27, -8.37, 21.85], [-12.01, -10.25, 30.85], [-11.14, -7.41, 30.99], [-11.14, -7.41, 28.07], [-12.01, -10.25, 28.04], [-11.95, -10.21, 25.09], [-11.13, -7.42, 25.13], [-11.19, -7.19, 22.17], [-11.85, -10.13, 22.12], [-3.07, -0.79, 30.85], [-5.66, -9.31, 30.99], [-5.66, -9.31, 28.07], [-3.07, -0.79, 28.04], [-3.1, -0.74, 25.16], [-5.65, -9.3, 25.09], [-5.46, -9.38, 22.16], [-3.15, -0.9, 22.24]], "largest_force_eV_per_A": 0.044}, "notes_on_the_results": {"warnings": ["HoAs has few states at its Fermi level, which its faces, strain or doping can therefore move, and it's calculated without spin–orbit coupling."]}, "run_times": ["structure search with the learned potential PET-MAD and D3 (180 atoms): 237 s on 16 vCPUs (Intel Xeon).", "r²SCAN+rVV10 relaxation of a slab in our DFT code, 7 runs (48 to 180 atoms): 34 to 799 s each on 16 vCPUs (Intel Xeon).", "r²SCAN+rVV10 single point of a slab in our DFT code, 6 runs (132 to 180 atoms): 115 to 938 s each on 60 vCPUs (AMD EPYC, Intel Xeon).", "r²SCAN+rVV10 single point of a slab in our DFT code (48 atoms): 145 s on 16 vCPUs (Intel Xeon)."]}